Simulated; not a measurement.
{"formula": "CaGa2As2", "space_group": "R-3m", "property": "point defect", "of": {"defect": "Se on As's site"}, "method": {"name": "HSE06 supercell at one k-point, with the atoms held where r²SCAN left them after a search in PBEsol, and corrected for its size", "program": "VASP 6.6.1, with our DFT code for the band gap and the permittivities, and pydefect 0.10.1 for the correction", "known_error": "Twenty donors' levels were 0.13 eV from measured ones on average, but the eight deeper than 0.1 eV were 0.3 off and the worst 1.2."}, "notes": ["Only the nearest neighbours are listed, so longer bonds may be left out.", "A shallow level's depth isn't the hybrid's own, since the model takes its mass and permittivity from the study in r²SCAN."], "caution": "Some of these results are doubtful; see the notes after them.", "values": {"host_band_gap_eV": 0.4, "stable_charges": [1, 0], "transition_levels": [{"charges": "+1/0", "above_valence_band_eV": 0.39, "below_conduction_band_eV": 0.01, "kind": "shallow donor"}]}, "structure": {"cell": {"a": 3.987, "c": 24.966}, "sites": [["Ca", "3a", 0, 0, 0], ["Ga", "6c", 0, 0, 0.4513], ["As", "6c", 0, 0, 0.2564]], "relaxed_in": "r²SCAN", "starting_structure": "a calculated one from the Materials Project"}, "ground_state": {"method": "r²SCAN", "program": "our DFT code", "energy_above_hull_meV_per_atom": 0, "magnetic_order": "none"}, "notes_on_the_results": {"notes": ["Charges from +1 to −1 were calculated, in a supercell of 50 atoms whose images lie 10.3 Å apart. There, at one mean-value k-point, away from Γ, VASP relaxed twelve defect structures with PBEsol, and then, with r²SCAN, the best at each charge that the defect held. A relaxation stops, often at its first step in the second functional, once it is predicted to gain under 4 meV more in the first or 8 meV in the second, and that gain is counted. One that runs out of steps may have up to 50 meV left. The size correction (after Kumagai and Oba) uses a static permittivity of 16.5 to 19.5 by axis, from our DFT code's perturbation theory with r²SCAN. That functional gives this crystal a direct gap of only 0.23 eV, so the permittivity is a rough one, from a coarse k-mesh that avoids the points of high symmetry.", "VASP then ran HSE06 on four of the defect's structures and on the perfect cell, with the atoms held. Those are the states that were stable in r²SCAN or might become so, and the hybrid hasn't tested any other charge. The valence-band top is the perfect cell's highest level, moved by r²SCAN's step from its k-point to the true top, and the gap of 0.4 eV is HSE06's by our DFT code.", "As the Fermi level rises through the gap, the defect's charge goes from +1 to 0. (+1/0) is shallow: no deeper state of its electron was found, and a hydrogen-like model with a calculated band mass of 0.23 free-electron masses binds it by roughly 0.01 eV. No negative state was found to be stable in the gap (though the crossing (+1/−1) lies only 0.18 eV inside the conduction band).", "Counting from the valence-band top, the study from r²SCAN's energies, in the same gap, has (+1/0) shallow, about 0.01 eV from the conduction-band bottom by a hydrogen-like model.", "At a charge of +1, it has 3 Ga at 2.65 Å and 3 Ca at 3.05 Å, where As had 3 Ga at 2.52 Å and 3 Ca at 3.00 Å.", "These further numbers aren't settled. Another state at a charge of 0 isn't counted, since a carrier has a wide orbital, which in so small a cell gains too much by exchange with itself. If it is counted, then by HSE06's own states, at +1, 0 and −1, (+1/0) lies 0.32 eV inside the conduction band. The energy of so spread an electron depends on the cell. At its one k-point, the perfect crystal's lowest empty level lies 0.62 eV above the conduction-band bottom, and the electron gains up to 0.11 eV by exchange with itself.", "Another form of this crystal is 2 meV per atom lower, so this one may be unstable to a distortion that this supercell can't hold.", "The remaining notes are on the crystal's structure and ground state.", "In r²SCAN, a gap as narrow as this crystal's is often half the real one, or less."]}, "run_times": {"this_property": ["Our DFT code, r²SCAN single point (5 atoms, 100 k-points): 5 s on 4 vCPUs (Intel Xeon 6975P-C).", "Our DFT code, HSE06 single point with band energies, 2 runs (5 atoms, 196 k-points, bands at 3 k-points): 32 to 47 s each on 16 vCPUs (AMD EPYC).", "Our DFT code, r²SCAN single point with band energies (5 atoms, 200 k-points, bands at 4 k-points): 8 s on 4 vCPUs (AMD EPYC 9R45).", "Our DFT code, r²SCAN DFPT permittivity and Born charges with their ground state (5 atoms, 100 k-points): 3.2 min on 4 vCPUs (Intel Xeon 6975P-C).", "Our DFT code, r²SCAN DFPT Γ-point phonons with their ground state (5 atoms, 100 k-points): 12 min on 4 vCPUs (AMD EPYC 7R32).", "pydefect, finite-size charge corrections, 13 runs: 2 to 3 s each on 4 vCPUs (AMD EPYC), summing to 36 s.", "Its runs, timed or not, include those on the perfect crystal, and the semilocal search for the defect's structures."]}}